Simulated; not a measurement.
{"formula": "Y2Ir2Al", "space_group": "Immm", "property": "optical response and colour of a metal", "method": {"name": "r²SCAN", "program": "dft", "known_error": "In our tests on 21 metals, its reflectance near 633 nm missed the measured one by 4 percentage points in the median, but by 19 to 28 in copper, TiN and AuAl₂, and in an earlier test by 38 in VN."}, "notes": ["The spectrum is that of independent particles, without local fields or spin–orbit coupling. The free electrons' damping isn't calculated, but taken as 0.1 eV. The transitions between bands are smeared by 0.1 eV, and their lifetimes, which would smooth peaks and dips, are left out.", "A reflectance is a flat surface's at normal incidence, and the colour is that of its mirror reflection in daylight. They and ε are means over polarisations. The film is free-standing and has that mean ε, and the sunlight is AM1.5G. The sphere is far smaller than the wavelength, and a value for a range is a mean over photon energy. The dip is the lowest clear local minimum from 390 to 750 nm, and its place is only rough.", "The lowest plasmon is taken as the first energy at which ε₁ rises through zero with an ε₂ under 2, or under 5 if that zero is sharp. The strongest peak of energy loss can lie far higher. Over 8 eV ε₁ often grazes zero, so the plasmon can be many eV wide, and another zero could have counted. Its energy hasn't been tested against measurement."], "values": {"unscreened_plasma_energy_of_free_electrons_eV": 3.54, "least_unscreened_plasma_energy_over_polarisations_eV": 2.43, "polarisation_of_plasmon_and_onset": "along a", "lowest_plasmon_eV": 13.25, "interband_onset_eV": null, "reflectance_percent": {"450 nm": 42, "550 nm": 43, "633 nm": 50, "650 nm": 51}, "permittivity_at_633_nm": {"ε1": 0.21, "ε2": 12}, "dip_in_reflectance": {"wavelength_nm": 490, "reflectance_percent": 39}, "interband_ε2": {"0.5 eV": 60, "0.75 eV": 45, "1 eV": 26, "1.25 eV": 20, "1.5 eV": 19, "2 eV": 11, "3 eV": 16, "5 eV": 7.1}, "colour_CIELAB": {"L*": 72, "a*": 6, "b*": 3, "C*": 6}, "sunlight_absorbed_by_an_opaque_piece_percent": 46, "daylight_through_a_10_nm_film_percent": 37, "width_of_hyperbolic_range_eV": 0.0, "absorption_of_a_small_sphere_in_water_um2_per_um3": {"400 to 700 nm": 15, "700 to 1350 nm": 5.7}, "mean_interband_ε2_from_800_to_2500_nm": 32}, "structure": {"cell": {"a": 4.08, "b": 5.816, "c": 8.497}, "sites": [["Y", "4i", 0, 0, 0.3021], ["Ir", "4g", 0, 0.2582, 0], ["Al", "2b", 0, 0.5, 0.5]], "relaxed_in": "r²SCAN", "starting_structure": "a calculated one, made by putting other elements into a structure from the Materials Project or the Crystallography Open Database and relaxing it with the learned potential PET-OMat"}, "ground_state": {"method": "r²SCAN", "program": "dft", "energy_above_hull_meV_per_atom": 0, "magnetic_order": "none"}, "notes_on_the_results": {"notes": ["The free electrons' plasma energy is 3.54 eV (4.9 along a, 2.4 along b and 2.7 along c). The plasmon is given for light polarised along a, where the crystal conducts best. That polarisation's ε₁ first rises through zero at 2.45 eV, but with an ε₂ of 7.6 that is too damped to count as a plasmon. The lowest zero that is sharp, or has little loss, is the plasmon at 13.25 eV.", "Up to 8 eV, the mean ε₂ of the transitions between bands has a local peak of 16 at 3.1 eV. For light polarised along a, the ε₂ of the transitions between bands is already over 1 at 0.3 eV, the lowest energy that is looked at, so no onset is given. A clear window, in which it stays under 1 just above the plasmon, is looked for only where the plasmon lies under 5 eV.", "At 633 nm, by axis, ε is −9.6 + 10i along a, 8.0 + 14i along b and 2.3 + 11i along c. Depending on the polarisation, it reflects 67% along a, 42% along b and 40% along c, a contrast of 27 points.", "Between 0.5 and 5 eV, a small sphere of it in water absorbs with its most prominent peak at 2.30 eV, where its cross-section for each volume is 18 μm² per μm³ and ε is −2.7 + 7.3i for the polarisation that absorbs most. By 5 eV that cross-section has risen further, to 60. The sphere's plasmon needs ε₁ near −3.5 and a small ε₂.", "From 0.41 eV to 2.44 eV, ε₁ is negative for one polarisation and positive for another, and that is the widest of several such stretches. But to count as hyperbolic it has to be larger in size than ε₂ in both, and no such range is 0.05 eV wide. Within that stretch it comes nearest at 1.28 eV, where ε is −24 + 26i along a, 15 + 17i along b and −0.13 + 18i along c."]}, "run_times": {"this_property": ["r²SCAN single point with independent-particle optics (5 atoms, 576 k-points, 50 empty bands): 7.5 min on 4 vCPUs (AMD EPYC)."]}}